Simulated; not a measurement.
{"material": "amorphous Si₀.₈Al₀.₂O₁.₆₃N₀.₁₈ on Si", "family": "amorphous insulators on silicon, germanium and other cubic channels", "design": {"channel": "Si", "host": "Si", "guest": "Al", "share": 0.2, "nitrogen": 0.1}, "what": "one periodic stack of amorphous Si₀.₈Al₀.₂O₁.₆₃N₀.₁₈ and Si(001), with two interfaces", "formula": "Al9N9O88Si124", "method": "A stack is periodic, with two abrupt interfaces on Si(001), and has no native oxide, interlayer, hydrogen or fixed charge. The insulator has just enough extra anions to take the electrons of the faces' cut bonds. The insulator was melted and quenched between the faces by the learned potential PET-MAD, with every mass set to 25 u, under restraints that keep the channel whole, its back bonds free of anions, the anions apart and the film unpolarised. Then r²SCAN relaxed it for up to about eight steps at one k-point, with the channel's inner planes held, and lined up the two sides by the potentials at their atoms. The insulator's edges are medians over 6 cells of the glass alone, which PET-MAD quenched and r²SCAN relaxed. They are from PBE0 with 1/ε∞ of exact exchange, in one snapshot of PET-MAD's zero-point and 300 K vibrations. The channel's edges are HSE06's at r²SCAN's lattice, with the valence edge raised as spin–orbit coupling raises r²SCAN's. The code is our DFT code, but for the channel's lattice and spin–orbit shift and the glass's ε∞, which are VASP's.", "check_against_measurements": {"summary": "This method failed its check, against internal photoemission from one group on 12 channels and photoemission from seven groups on silicon. Between channels, a change in the insulator's conduction edge over the channel's valence edge was 0.68 eV off (root mean square), where 0.5 was allowed and predicting no change gives 0.70. A change of insulator was 0.69 eV off for electrons, against 0.64, and 0.87 for holes, against 0.92. Without silica, both were about twice as far off as predicting no change. Against internal photoemission, the conduction edges of insulators other than silica lay 0.5 eV too low on silicon, on average, and 0.5 eV too high on germanium. Barriers for holes were 0.7 eV too high on average, and Al₂O₃'s and HfO₂'s on silicon 0.9 to 2.3 eV too high. Nine of the alloy channels weren't compared, SiGe among them. The channel's gap, which the barrier for electrons subtracts, is unchecked, as are the density, the permittivity and the bonds.", "properties": {}}, "caveats": ["The potential feels no long-range field, and it sets where the ions near the interface end up, and so the interface's dipole. Melting eight pairs again in r²SCAN moved their mean barriers by up to 0.7 eV, and the standard errors leave that out.", "A stack has a gap if r²SCAN gives it over 0.3 eV at its one k-point. The others are averaged in, and the mean is unsound if they are the majority.", "By our own rule, a cell is partly crystallised if its cations' strongest Bragg peak is over half a perfect crystal's. Glassy ones have 0.15 to 0.4 of it, and some lie between.", "The hybrid's gaps of these glasses can miss those of real films by about 2 eV either way. Silica's is 9.9 eV against a measured 8.9 (Afanas'ev and Stesmans, 2000)."], "against_photoemission": "This very pair wasn't compared. In the check's SiO₂ on Si, the insulator's conduction edge over the channel's valence edge is 0.11 eV below the median of 3 series of measurements (whose values span 0.2 eV), and the barrier for holes is 1.13 eV above the median of 5 series of measurements (whose values span 0.5 eV). Nitrogen moves the valence edge, and this design may miss by another amount.", "this_stack": {"electron_barrier_ev": 3.314, "hole_barrier_ev": 3.794, "r2scan_gap_at_one_k_point_ev": 0.575}, "mean_of_all_stacks": {"electron_barrier_ev": 2.473, "hole_barrier_ev": 4.635, "percent_with_a_gap": 70.0}, "partly_crystallised": false, "strongest_bragg_peak_of_the_cations": 0.243, "mean_atom_of_the_channel_faces": {"bonds_to_insulator_anions": 1.875, "bonds_to_insulator_cations": 0.062, "bonds_along_the_face": 0.125, "share_with_under_four_bonds": 0.0}, "largest_force_left_ev_angstrom": 0.083, "quench_ps": 13.8, "structure_from_learned_potential": {"lattice_angstrom": [[10.88, 0.0, 0.0], [0.0, 10.88, 0.0], [0.0, 0.0, 31.409]], "sites_fractional": [["Si", 0.976, 0.9831, 0.4374], ["Si", 0.2834, 0.291, 0.4265], ["Si", 0.9804, 0.4927, 0.4311], ["Si", 0.2939, 0.7951, 0.4339], ["Si", 0.4808, 0.029, 0.4359], ["Si", 0.7798, 0.286, 0.4326], ["Si", 0.4601, 0.4265, 0.4308], ["Si", 0.7639, 0.7786, 0.4373], ["Si", 0.1242, 0.3851, 0.3887], ["Si", 0.3732, 0.1387, 0.3839], ["Si", 0.126, 0.8786, 0.3933], ["Si", 0.386, 0.6238, 0.3962], ["Si", 0.6285, 0.3741, 0.3865], ["Si", 0.8792, 0.1304, 0.3915], ["Si", 0.625, 0.8962, 0.3951], ["Si", 0.868, 0.6342, 0.3906], ["Si", 0.0043, 0.2511, 0.3469], ["Si", 0.247, 0.0007, 0.3465], ["Si", 0.0029, 0.7524, 0.348], ["Si", 0.2561, 0.5091, 0.3479], ["Si", 0.5058, 0.2532, 0.3431], ["Si", 0.7529, 0.006, 0.3478], ["Si", 0.5067, 0.7542, 0.3503], ["Si", 0.7502, 0.5062, 0.3461], ["Si", 0.125, 0.125, 0.3031], ["Si", 0.375, 0.375, 0.3031], ["Si", 0.125, 0.625, 0.3031], ["Si", 0.375, 0.875, 0.3031], ["Si", 0.625, 0.125, 0.3031], ["Si", 0.875, 0.375, 0.3031], ["Si", 0.625, 0.625, 0.3031], ["Si", 0.875, 0.875, 0.3031], ["Si", 0.0, 0.0, 0.2598], ["Si", 0.25, 0.25, 0.2598], ["Si", 0.0, 0.5, 0.2598], ["Si", 0.25, 0.75, 0.2598], ["Si", 0.5, 0.0, 0.2598], ["Si", 0.75, 0.25, 0.2598], ["Si", 0.5, 0.5, 0.2598], ["Si", 0.75, 0.75, 0.2598], ["Si", 0.125, 0.375, 0.2165], ["Si", 0.375, 0.125, 0.2165], ["Si", 0.125, 0.875, 0.2165], ["Si", 0.375, 0.625, 0.2165], ["Si", 0.625, 0.375, 0.2165], ["Si", 0.875, 0.125, 0.2165], ["Si", 0.625, 0.875, 0.2165], ["Si", 0.875, 0.625, 0.2165], ["Si", 0.0, 0.25, 0.1732], ["Si", 0.25, 0.0, 0.1732], ["Si", 0.0, 0.75, 0.1732], ["Si", 0.25, 0.5, 0.1732], ["Si", 0.5, 0.25, 0.1732], ["Si", 0.75, 0.0, 0.1732], ["Si", 0.5, 0.75, 0.1732], ["Si", 0.75, 0.5, 0.1732], ["Si", 0.125, 0.125, 0.1299], ["Si", 0.375, 0.375, 0.1299], ["Si", 0.125, 0.625, 0.1299], ["Si", 0.375, 0.875, 0.1299], ["Si", 0.625, 0.125, 0.1299], ["Si", 0.875, 0.375, 0.1299], ["Si", 0.625, 0.625, 0.1299], ["Si", 0.875, 0.875, 0.1299], ["Si", 0.9904, 0.0062, 0.0877], ["Si", 0.2485, 0.2529, 0.0867], ["Si", 0.001, 0.499, 0.0839], ["Si", 0.2493, 0.7498, 0.0867], ["Si", 0.5027, 0.9936, 0.0859], ["Si", 0.7494, 0.2475, 0.0853], ["Si", 0.4989, 0.5007, 0.0908], ["Si", 0.7537, 0.7438, 0.0824], ["Si", 0.1315, 0.3795, 0.04], ["Si", 0.3656, 0.1124, 0.0473], ["Si", 0.115, 0.8771, 0.0488], ["Si", 0.3796, 0.619, 0.0464], ["Si", 0.6128, 0.3735, 0.048], ["Si", 0.8705, 0.126, 0.0382], ["Si", 0.62, 0.8696, 0.0385], ["Si", 0.877, 0.6092, 0.0351], ["Si", 0.0195, 0.2378, 0.9987], ["Si", 0.215, 0.0182, 0.0051], ["Si", 0.9912, 0.7706, 0.0003], ["Si", 0.296, 0.4762, 0.9986], ["Si", 0.477, 0.25, 0.0088], ["Si", 0.7697, 0.9664, 0.9949], ["Si", 0.517, 0.7129, 0.0007], ["Si", 0.7116, 0.4963, 0.9973], ["O", 0.6006, 0.4146, 0.8274], ["Si", 0.8412, 0.6999, 0.6842], ["Si", 0.002, 0.4304, 0.5566], ["N", 0.0262, 0.5909, 0.5522], ["O", 0.1281, 0.5186, 0.7237], ["Si", 0.8132, 0.0759, 0.9011], ["Al", 0.7526, 0.4565, 0.7263], ["Al", 0.9917, 0.2033, 0.8506], ["O", 0.5938, 0.8615, 0.7594], ["O", 0.695, 0.5149, 0.5179], ["O", 0.3693, 0.7658, 0.6487], ["O", 0.8225, 0.5574, 0.6952], ["N", 0.1585, 0.1816, 0.8415], ["O", 0.6932, 0.2165, 0.4676], ["O", 0.3581, 0.3277, 0.9866], ["Si", 0.6346, 0.6502, 0.5181], ["O", 0.2612, 0.1917, 0.6153], ["Si", 0.2945, 0.1787, 0.815], ["Si", 0.3808, 0.2137, 0.7254], ["O", 0.7493, 0.5158, 0.7755], ["O", 0.3516, 0.9222, 0.763], ["N", 0.3246, 0.5109, 0.9465], ["Al", 0.4267, 0.2142, 0.5998], ["O", 0.2606, 0.7345, 0.9047], ["Si", 0.3505, 0.6815, 0.5194], ["Si", 0.8899, 0.6259, 0.8847], ["O", 0.5406, 0.3052, 0.8961], ["O", 0.6271, 0.4019, 0.6886], ["O", 0.0316, 0.1863, 0.6444], ["Si", 0.7241, 0.8642, 0.8919], ["O", 0.9903, 0.7073, 0.6838], ["O", 0.9846, 0.0305, 0.5708], ["Si", 0.3095, 0.9032, 0.8128], ["O", 0.585, 0.8222, 0.8851], ["O", 0.1579, 0.0081, 0.6806], ["Si", 0.6452, 0.2542, 0.7033], ["O", 0.6273, 0.6173, 0.9877], ["O", 0.5681, 0.2051, 0.9702], ["O", 0.7059, 0.7315, 0.4824], ["O", 0.7637, 0.7137, 0.6399], ["O", 0.0928, 0.8266, 0.5329], ["Si", 0.2251, 0.0955, 0.8826], ["Si", 0.5742, 0.4468, 0.6388], ["Si", 0.6474, 0.0487, 0.6386], ["O", 0.6376, 0.9609, 0.6819], ["O", 0.6281, 0.1716, 0.8272], ["O", 0.4024, 0.2315, 0.5451], ["O", 0.2722, 0.9296, 0.97], ["O", 0.0615, 0.7719, 0.9557], ["O", 0.3284, 0.3541, 0.7269], ["O", 0.7943, 0.5428, 0.8579], ["Si", 0.3644, 0.6467, 0.9237], ["O", 0.3865, 0.9121, 0.4387], ["O", 0.0685, 0.5849, 0.4613], ["O", 0.2814, 0.7607, 0.4832], ["O", 0.3053, 0.1565, 0.7656], ["O", 0.7438, 0.1985, 0.9148], ["O", 0.0792, 0.4026, 0.5128], ["O", 0.0293, 0.0357, 0.4802], ["Si", 0.24, 0.4457, 0.7], ["O", 0.1542, 0.7407, 0.6077], ["Si", 0.0261, 0.068, 0.6764], ["O", 0.9987, 0.6844, 0.8573], ["N", 0.7582, 0.9866, 0.8591], ["Al", 0.8604, 0.1562, 0.7513], ["O", 0.0809, 0.3616, 0.5922], ["O", 0.6155, 0.6581, 0.8232], ["O", 0.9302, 0.974, 0.654], ["O", 0.4395, 0.7084, 0.7296], ["Si", 0.1381, 0.2744, 0.6273], ["O", 0.1618, 0.9753, 0.8983], ["O", 0.6994, 0.4103, 0.9536], ["O", 0.1409, 0.3751, 0.9211], ["O", 0.6366, 0.2891, 0.5421], ["O", 0.4576, 0.6169, 0.8841], ["O", 0.7911, 0.805, 0.7172], ["Si", 0.3402, 0.6918, 0.6912], ["Si", 0.6395, 0.2858, 0.9342], ["Si", 0.7207, 0.4091, 0.5539], ["O", 0.3042, 0.1859, 0.9126], ["O", 0.2642, 0.5595, 0.5186], ["Si", 0.7395, 0.0761, 0.8137], ["O", 0.9823, 0.1195, 0.7221], ["O", 0.6918, 0.1777, 0.6635], ["Si", 0.6921, 0.5306, 0.8212], ["O", 0.5316, 0.2219, 0.7338], ["O", 0.3606, 0.7484, 0.5645], ["O", 0.8727, 0.8766, 0.4477], ["N", 0.4801, 0.1144, 0.4832], ["Al", 0.0898, 0.9888, 0.5296], ["O", 0.1709, 0.8622, 0.819], ["O", 0.9221, 0.809, 0.591], ["O", 0.1194, 0.127, 0.9868], ["O", 0.5066, 0.3745, 0.4776], ["O", 0.2638, 0.238, 0.4742], ["O", 0.4901, 0.6474, 0.5049], ["O", 0.8729, 0.1659, 0.81], ["Si", 0.6966, 0.9175, 0.7276], ["O", 0.3724, 0.1305, 0.6846], ["O", 0.5226, 0.0888, 0.6147], ["O", 0.5519, 0.5959, 0.6436], ["Si", 0.5151, 0.7218, 0.8536], ["Si", 0.5701, 0.2466, 0.4966], ["O", 0.873, 0.8626, 0.9959], ["Si", 0.6699, 0.6326, 0.6118], ["O", 0.9497, 0.3423, 0.8725], ["Al", 0.0691, 0.7455, 0.8148], ["O", 0.7703, 0.2883, 0.7326], ["O", 0.7561, 0.9667, 0.9362], ["Si", 0.4573, 0.8138, 0.7649], ["N", 0.4198, 0.7919, 0.819], ["Al", 0.292, 0.341, 0.9294], ["Si", 0.0861, 0.6646, 0.7205], ["O", 0.9433, 0.535, 0.9218], ["Si", 0.1179, 0.5473, 0.5087], ["O", 0.6468, 0.7027, 0.5668], ["Al", 0.2783, 0.0509, 0.6489], ["O", 0.1777, 0.3648, 0.6646], ["O", 0.4027, 0.2721, 0.8301], ["O", 0.9531, 0.1019, 0.8931], ["O", 0.8114, 0.7484, 0.9014], ["O", 0.3324, 0.0379, 0.8402], ["Si", 0.0444, 0.7413, 0.5713], ["O", 0.4742, 0.3477, 0.6267], ["O", 0.2118, 0.7387, 0.7117], ["Si", 0.9958, 0.3923, 0.9177], ["N", 0.8772, 0.3928, 0.4478], ["O", 0.3315, 0.5473, 0.6805], ["O", 0.7501, 0.9963, 0.6053], ["Al", 0.1848, 0.8496, 0.9317], ["O", 0.9495, 0.3114, 0.9601], ["O", 0.4411, 0.7349, 0.9574], ["Si", 0.3353, 0.1489, 0.5087], ["N", 0.7476, 0.034, 0.7613], ["O", 0.0292, 0.6963, 0.7663], ["O", 0.2932, 0.9491, 0.6075], ["N", 0.6889, 0.4737, 0.6024], ["Si", 0.8981, 0.9548, 0.6031], ["Si", 0.2902, 0.8033, 0.6064], ["O", 0.2414, 0.0483, 0.5249], ["O", 0.8651, 0.3767, 0.5548], ["Si", 0.5459, 0.2875, 0.844]]}, "structure_after_r2scan": {"lattice_angstrom": [[10.88, 0.0, 0.0], [0.0, 10.88, 0.0], [0.0, 0.0, 31.409]], "sites_fractional": [["Si", 0.9777, 0.9783, 0.4384], ["Si", 0.283, 0.2903, 0.4279], ["Si", 0.981, 0.4979, 0.4306], ["Si", 0.2954, 0.7939, 0.4342], ["Si", 0.4813, 0.0283, 0.4352], ["Si", 0.7781, 0.2858, 0.4318], ["Si", 0.4579, 0.4248, 0.4318], ["Si", 0.763, 0.7783, 0.437], ["Si", 0.1252, 0.3838, 0.3894], ["Si", 0.3719, 0.1404, 0.3839], ["Si", 0.1263, 0.8768, 0.3933], ["Si", 0.3865, 0.6213, 0.3962], ["Si", 0.625, 0.3774, 0.386], ["Si", 0.8818, 0.1276, 0.3919], ["Si", 0.6253, 0.8948, 0.3946], ["Si", 0.8648, 0.637, 0.3895], ["Si", 0.0039, 0.2516, 0.3477], ["Si", 0.2472, 0.0006, 0.347], ["Si", 0.0029, 0.7525, 0.3477], ["Si", 0.2557, 0.5074, 0.3479], ["Si", 0.5052, 0.253, 0.343], ["Si", 0.7535, 0.0057, 0.3479], ["Si", 0.5058, 0.7537, 0.3505], ["Si", 0.7502, 0.5058, 0.3462], ["Si", 0.125, 0.125, 0.3031], ["Si", 0.375, 0.375, 0.3031], ["Si", 0.125, 0.625, 0.3031], ["Si", 0.375, 0.875, 0.3031], ["Si", 0.625, 0.125, 0.3031], ["Si", 0.875, 0.375, 0.3031], ["Si", 0.625, 0.625, 0.3031], ["Si", 0.875, 0.875, 0.3031], ["Si", 0.0, 0.0, 0.2598], ["Si", 0.25, 0.25, 0.2598], ["Si", 0.0, 0.5, 0.2598], ["Si", 0.25, 0.75, 0.2598], ["Si", 0.5, 0.0, 0.2598], ["Si", 0.75, 0.25, 0.2598], ["Si", 0.5, 0.5, 0.2598], ["Si", 0.75, 0.75, 0.2598], ["Si", 0.125, 0.375, 0.2165], ["Si", 0.375, 0.125, 0.2165], ["Si", 0.125, 0.875, 0.2165], ["Si", 0.375, 0.625, 0.2165], ["Si", 0.625, 0.375, 0.2165], ["Si", 0.875, 0.125, 0.2165], ["Si", 0.625, 0.875, 0.2165], ["Si", 0.875, 0.625, 0.2165], ["Si", 0.0, 0.25, 0.1732], ["Si", 0.25, 0.0, 0.1732], ["Si", 0.0, 0.75, 0.1732], ["Si", 0.25, 0.5, 0.1732], ["Si", 0.5, 0.25, 0.1732], ["Si", 0.75, 0.0, 0.1732], ["Si", 0.5, 0.75, 0.1732], ["Si", 0.75, 0.5, 0.1732], ["Si", 0.125, 0.125, 0.1299], ["Si", 0.375, 0.375, 0.1299], ["Si", 0.125, 0.625, 0.1299], ["Si", 0.375, 0.875, 0.1299], ["Si", 0.625, 0.125, 0.1299], ["Si", 0.875, 0.375, 0.1299], ["Si", 0.625, 0.625, 0.1299], ["Si", 0.875, 0.875, 0.1299], ["Si", 0.9914, 0.0044, 0.0876], ["Si", 0.2504, 0.2514, 0.0868], ["Si", 0.0021, 0.4975, 0.0841], ["Si", 0.2499, 0.7495, 0.087], ["Si", 0.5039, 0.9926, 0.0861], ["Si", 0.7497, 0.2468, 0.0854], ["Si", 0.499, 0.5005, 0.0906], ["Si", 0.7548, 0.7423, 0.0823], ["Si", 0.1329, 0.3778, 0.0401], ["Si", 0.3674, 0.1106, 0.047], ["Si", 0.1164, 0.8756, 0.0488], ["Si", 0.3792, 0.619, 0.0461], ["Si", 0.6132, 0.3728, 0.0481], ["Si", 0.8707, 0.1246, 0.038], ["Si", 0.6204, 0.8674, 0.0381], ["Si", 0.8779, 0.6075, 0.0351], ["Si", 0.0218, 0.234, 0.9992], ["Si", 0.2169, 0.0161, 0.0049], ["Si", 0.9949, 0.7665, 0.0007], ["Si", 0.297, 0.4745, 0.9984], ["Si", 0.4779, 0.2495, 0.0091], ["Si", 0.7743, 0.961, 0.9958], ["Si", 0.5184, 0.7101, 0.0003], ["Si", 0.7118, 0.4947, 0.9978], ["O", 0.5932, 0.4092, 0.8242], ["Si", 0.8392, 0.6969, 0.6855], ["Si", 0.0045, 0.4152, 0.5527], ["N", 0.0277, 0.5795, 0.5537], ["O", 0.1205, 0.5004, 0.7117], ["Si", 0.8134, 0.0732, 0.9017], ["Al", 0.7548, 0.4522, 0.7284], ["Al", 0.9916, 0.2009, 0.8512], ["O", 0.5866, 0.8717, 0.7598], ["O", 0.6962, 0.5102, 0.5174], ["O", 0.3719, 0.7483, 0.6496], ["O", 0.8231, 0.5553, 0.6977], ["N", 0.1575, 0.1753, 0.8415], ["O", 0.6939, 0.2175, 0.4673], ["O", 0.3584, 0.3264, 0.9868], ["Si", 0.6357, 0.6456, 0.5177], ["O", 0.273, 0.1812, 0.6176], ["Si", 0.2938, 0.1694, 0.815], ["Si", 0.3766, 0.1933, 0.7218], ["O", 0.761, 0.5056, 0.7786], ["O", 0.3393, 0.9126, 0.764], ["N", 0.3263, 0.5077, 0.9463], ["Al", 0.4351, 0.207, 0.5993], ["O", 0.2652, 0.7322, 0.9036], ["Si", 0.3517, 0.6767, 0.519], ["Si", 0.8829, 0.6171, 0.8854], ["O", 0.5446, 0.3056, 0.8954], ["O", 0.6315, 0.4015, 0.6886], ["O", 0.0532, 0.2054, 0.6518], ["Si", 0.7262, 0.8604, 0.8921], ["O", 0.9883, 0.7078, 0.6846], ["O", 0.9949, 0.026, 0.5723], ["Si", 0.3025, 0.8917, 0.8142], ["O", 0.5889, 0.8154, 0.8841], ["O", 0.161, 0.0077, 0.6819], ["Si", 0.643, 0.2535, 0.703], ["O", 0.6292, 0.6158, 0.9866], ["O", 0.5667, 0.2053, 0.9698], ["O", 0.7057, 0.7264, 0.4815], ["O", 0.764, 0.7085, 0.6407], ["O", 0.0949, 0.8155, 0.5353], ["Si", 0.2221, 0.0909, 0.8833], ["Si", 0.5795, 0.4418, 0.6386], ["Si", 0.6536, 0.0455, 0.6385], ["O", 0.6435, 0.9583, 0.6815], ["O", 0.6277, 0.1667, 0.8275], ["O", 0.4014, 0.2271, 0.5455], ["O", 0.275, 0.9283, 0.9696], ["O", 0.0713, 0.7607, 0.9572], ["O", 0.2935, 0.3134, 0.7116], ["O", 0.7773, 0.5347, 0.8628], ["Si", 0.3672, 0.6428, 0.9232], ["O", 0.3862, 0.9122, 0.4364], ["O", 0.0608, 0.5952, 0.4615], ["O", 0.2879, 0.7655, 0.4843], ["O", 0.3086, 0.1508, 0.7656], ["O", 0.7446, 0.1961, 0.915], ["O", 0.0748, 0.4048, 0.5067], ["O", 0.0328, 0.0265, 0.4816], ["Si", 0.2391, 0.435, 0.6892], ["O", 0.157, 0.7238, 0.6099], ["Si", 0.0344, 0.0779, 0.6788], ["O", 0.9875, 0.6651, 0.8539], ["N", 0.7606, 0.9831, 0.8595], ["Al", 0.8608, 0.1554, 0.7525], ["O", 0.082, 0.3174, 0.58], ["O", 0.6134, 0.652, 0.8207], ["O", 0.9357, 0.9899, 0.6549], ["O", 0.4454, 0.7073, 0.7308], ["Si", 0.1514, 0.273, 0.6219], ["O", 0.1594, 0.9701, 0.899], ["O", 0.7017, 0.408, 0.954], ["O", 0.1415, 0.3743, 0.9196], ["O", 0.6353, 0.2855, 0.5422], ["O", 0.4605, 0.6111, 0.8837], ["O", 0.7866, 0.8002, 0.7188], ["Si", 0.3476, 0.6782, 0.6933], ["Si", 0.6409, 0.2846, 0.9341], ["Si", 0.7221, 0.4045, 0.5532], ["O", 0.3018, 0.1822, 0.9129], ["O", 0.2613, 0.5581, 0.5152], ["Si", 0.7401, 0.0724, 0.8142], ["O", 0.9868, 0.1238, 0.7246], ["O", 0.6925, 0.176, 0.6637], ["Si", 0.6889, 0.5234, 0.8218], ["O", 0.5231, 0.2278, 0.7314], ["O", 0.3615, 0.7339, 0.5657], ["O", 0.8723, 0.8745, 0.4484], ["N", 0.4812, 0.112, 0.4829], ["Al", 0.096, 0.9788, 0.5307], ["O", 0.1655, 0.8446, 0.8206], ["O", 0.9302, 0.8065, 0.5953], ["O", 0.1219, 0.1248, 0.9862], ["O", 0.5065, 0.3721, 0.4781], ["O", 0.2619, 0.2316, 0.4749], ["O", 0.4911, 0.6415, 0.5047], ["O", 0.8719, 0.1639, 0.811], ["Si", 0.6955, 0.9165, 0.7282], ["O", 0.3886, 0.092, 0.6862], ["O", 0.5306, 0.0821, 0.613], ["O", 0.5544, 0.5902, 0.6425], ["Si", 0.5171, 0.7157, 0.853], ["Si", 0.5703, 0.2438, 0.4965], ["O", 0.8799, 0.8602, 0.9919], ["Si", 0.6729, 0.6279, 0.6114], ["O", 0.9495, 0.3405, 0.8725], ["Al", 0.0679, 0.7251, 0.8137], ["O", 0.7664, 0.284, 0.7337], ["O", 0.7545, 0.9642, 0.9366], ["Si", 0.4541, 0.8142, 0.7658], ["N", 0.4199, 0.788, 0.8196], ["Al", 0.2908, 0.3379, 0.9298], ["Si", 0.0867, 0.6477, 0.7175], ["O", 0.9405, 0.5304, 0.9228], ["Si", 0.1137, 0.55, 0.5077], ["O", 0.6508, 0.6979, 0.5663], ["Al", 0.283, 0.0366, 0.6493], ["O", 0.2001, 0.4008, 0.6416], ["O", 0.4018, 0.2619, 0.8309], ["O", 0.9534, 0.1, 0.8939], ["O", 0.8151, 0.7461, 0.9019], ["O", 0.3272, 0.0284, 0.8404], ["Si", 0.0465, 0.7312, 0.5741], ["O", 0.4827, 0.3387, 0.6273], ["O", 0.2147, 0.7196, 0.7111], ["Si", 0.9961, 0.3891, 0.9179], ["N", 0.8752, 0.3958, 0.444], ["O", 0.3515, 0.5308, 0.6881], ["O", 0.758, 0.9934, 0.6057], ["Al", 0.1888, 0.8445, 0.9321], ["O", 0.953, 0.3066, 0.9601], ["O", 0.4432, 0.7319, 0.9567], ["Si", 0.3367, 0.1435, 0.509], ["N", 0.7509, 0.0306, 0.7618], ["O", 0.0405, 0.6651, 0.7657], ["O", 0.2923, 0.9331, 0.6084], ["N", 0.6942, 0.469, 0.602], ["Si", 0.9065, 0.9545, 0.605], ["Si", 0.2923, 0.7873, 0.6078], ["O", 0.2465, 0.0395, 0.5252], ["O", 0.8652, 0.3676, 0.5518], ["Si", 0.5447, 0.2827, 0.8437]]}, "definitions": "The barrier for holes is the channel's valence edge less the insulator's, and that for electrons is the insulator's conduction edge less the channel's. By our own rule, the glass's valence edge passes over one filled level for every 20 anions, which in oxides usually puts it 0.2 to 0.7 eV under the highest, and with nitrogen can put it further. Its conduction edge passes over up to as many empty levels that are spread over fewer than ten atoms.", "run_times": ["r²SCAN and HSE06 on the channel's crystal in our DFT code (8 atoms): 26 s on 16 vCPUs (Intel Xeon).", "melt, quench and vibrations of the glass with PET-MAD, 6 runs (118 atoms): 1,769 to 3,896 s each on 4 vCPUs (AMD EPYC).", "r²SCAN relaxation of the glass in our DFT code, 6 runs (118 atoms): 90 to 330 s each on 16 vCPUs (AMD EPYC, Intel Xeon).", "levels of the glass in our DFT code, once with HSE06 and twice with dielectric-dependent PBE0, 6 runs (118 atoms): 316 to 517 s each on 16 vCPUs (AMD EPYC, Intel Xeon).", "melt and quench of the insulator on the channel with PET-MAD, 10 runs (230 atoms): 725 to 2,435 s each on 16 vCPUs (AMD EPYC, Intel Xeon).", "r²SCAN relaxation of the stack in our DFT code, 10 runs (230 atoms): 110 to 191 s each on 16 vCPUs (AMD EPYC, Intel Xeon)."]}